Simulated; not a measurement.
{"formula": "Sc3Ir2PdSn3", "space_group": "P-62m", "property": "Mössbauer parameters", "of": {"nucleus": "193Ir"}, "method": {"name": "r²SCAN", "program": "dft", "known_error": "These runs use's own PAW data, which differ from the ground state's."}, "notes": ["Spin–orbit coupling is left out, which can move the gradients at and beside Ir and Sn. In our tests it moved some heavy elements' by next to nothing, and Bi's in Bi₂Se₃ by over half."], "values": {"sites": {"Ir": {"isomer_shift_mm_per_s": 0.26, "quadrupole_splitting_mm_per_s": 5.15, "Vzz_1e21_V_per_m2": 33.4, "asymmetry": 0, "Vzz_axis": "along c"}}}, "structure": {"cell": {"a": 7.629, "c": 3.343}, "sites": [["Sc", "3f", 0.3922, 0, 0], ["Ir", "2d", "1/3", "2/3", 0.5], ["Pd", "1a", 0, 0, 0], ["Sn", "3g", 0.7175, 0, 0.5]], "relaxed_in": "r²SCAN", "starting_structure": "a calculated one from the Open Quantum Materials Database"}, "ground_state": {"method": "r²SCAN", "program": "dft", "energy_above_hull_meV_per_atom": 0, "magnetic_order": "none"}, "notes_on_the_results": {"notes": ["The parameters are for atoms at rest. Velocities are for the γ ray of 73 keV. The splitting has the sign of eQVzz, for the ground level's tabulated quadrupole moment Q of +751 mb (Stone, IAEA, INDC(NDS)-0833, 2021).", "By Löwdin's projections in the DFT code, Ir's d orbitals hold 8.16 electrons, and dxy + dx²−y² − (dxz + dyz)/2 − dz² is +0.09, with z along the axis of Vzz. These counts move charge from anions to cations, so they compare only between sites with like neighbours, and to about 0.03 electron. A positive imbalance makes Vzz more positive, but uneven p orbitals, which aren't counted, often outweigh it.", "The isomer shift is against Ir metal, from the density at the nucleus by a straight line that is fitted to the measured shifts of 7 sites. So few sites make the known error itself unsure, and five of them are complex ions, which we calculated in salts of our own choice."]}, "run_times": {"this_property": ["r²SCAN single point with electric field gradients (9 atoms, 2,904 k-points): 2.1 min on 4 vCPUs (Intel Xeon).", "r²SCAN single point with electric field gradients on a coarser k-mesh as a check (9 atoms, 1,539 k-points): 93 s on 4 vCPUs (Intel Xeon).", "r²SCAN single point (9 atoms, 735 k-points): 34 s on 4 vCPUs (AMD EPYC).", "Together these used 17 vCPU-minutes."]}}